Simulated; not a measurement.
{"formula": "NaBaAgH4", "space_group": "P3m1", "property": "refractive index and optical absorption", "method": {"name": "r²SCAN by independent particles, moved to HSE06's gap, without excitons, local fields, phonons or spin–orbit coupling", "program": "dft", "known_error": "In our tests on 54 crystals with direct gaps over 1.2 eV, it missed the refractive index measured below the gap by 3% on average, while Abbe numbers were about a quarter too high, and absorption near the edge was often only half the measured."}, "notes": ["The onsets share the error of HSE06's gap. In our tests on 80 compounds of Cu or Ag, HSE06 missed the measured gap by 0.35 eV on average, and was usually too narrow.", "Coordinates of k are in the reciprocal axes of the conventional cell.", "The remaining notes are on the crystal's structure and ground state.", "The gap in r²SCAN is typically 20 to 30% too narrow, by our tests."], "structure": {"cell": {"a": 5.72, "c": 7.674}, "sites": [["Na", "1a", 0, 0, 0], ["Na", "1b", "1/3", "2/3", 0.1896], ["Ba", "1a", 0, 0, 0.4818], ["Ba", "1c", "2/3", "1/3", 0.8479], ["Ag", "1b", "1/3", "2/3", 0.7128], ["Ag", "1c", "2/3", "1/3", 0.2794], ["H", "1b", "1/3", "2/3", 0.4818], ["H", "1c", "2/3", "1/3", 0.5099], ["H", "3d", 0.1619, 0.8381, 0.7973], ["H", "3d", 0.8318, 0.1682, 0.1794]], "relaxed_in": "r²SCAN", "starting_structure": "a calculated one, made by putting other elements into a structure from the Materials Project or the Crystallography Open Database and relaxing it with the learned potential PET-OMat"}, "values": {"refractive_index_at_long_wavelengths": 2.1, "electronic_permittivity": 4.41, "refractive_index_at_589_nm": 2.23, "refractive_index_at_589_nm_by_polarisation": {"across c": 2.24, "along c": 2.21}, "birefringence_at_long_wavelengths": 0.011, "birefringence_at_589_nm": 0.027, "abbe_number": 11, "onset_of_direct_absorption_at_1_per_μm_eV": 3.65, "onset_above_band_gap_eV": 0.37, "onset_of_direct_absorption_at_10_per_μm_eV": 3.67, "direct_absorption_at_589_nm_per_μm": 0, "efficiency_of_an_ideal_solar_cell_0.5_μm_thick_by_direct_absorption_percent": 0.6}, "ground_state": {"method": "r²SCAN", "program": "dft", "energy_above_hull_meV_per_atom": 36, "magnetic_order": "none"}, "notes_on_the_results": {"notes": ["Every transition is moved up by 0.54 eV, which makes the least direct gap 3.65 eV, as in HSE06. The band gap in HSE06 is 3.28 eV, and without phonons nothing is absorbed between the two.", "The transition across r²SCAN's least direct gap, at a point near k = (0.12, 0.12, 0), is allowed: its Kane energy 2|p|²/m is 1.31 eV, as a mean over polarisations (1.8 across c and 0.38 along c).", "Up to 11 eV, the mean ε₂, smoothed by 0.1 eV, has peaks of 6.3 at 3.9 eV, 6.4 at 5.5 eV and 3.1 at 8.3 eV."]}, "run_times": {"this_property": ["HSE06 single point with band energies (14 atoms, 48 k-points, bands at 5 k-points): 31 s on 16 vCPUs (Intel Xeon Platinum 8488C).", "r²SCAN single point with independent-particle optics (14 atoms, 100 k-points, 98 bands, k·p interpolation between the k-points): 31 s on 4 vCPUs (Intel Xeon).", "r²SCAN single point with independent-particle optics (14 atoms, 100 k-points, 1 k-point for the optics, 34 empty bands): 14 s on 4 vCPUs (Intel Xeon).", "Together these used 11 vCPU-minutes."]}}